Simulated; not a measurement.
{"formula": "Ca2Cd2As3", "space_group": "C2/m", "property": "Bader charges", "method": {"name": "r²SCAN, with Bader's analysis of the density", "program": "our DFT code", "known_error": "In our tests on over 100 crystals, our DFT code's and VASP's mean charges of an element differed by 0.01 e in the median, and by about 0.3 e at most, in perchlorates, where our DFT code's match a calculation with all the electrons."}, "notes": ["Sites are numbered by element in the order of the structure's list, and are given only where an element's atoms differ by 0.05 e or more.", "A Bader charge is not an oxidation state: in a salt it's usually smaller, and in an alloy it also counts how the atoms share the space.", "Our own script averages the atoms' charges, and gives any maximum of the density on a bond between two like atoms of a non-metal or metalloid to those atoms."], "structure": {"cell": {"a": 15.975, "b": 4.372, "c": 11.996, "beta": 125.96}, "sites": [["Ca", "4i", 0.112, 0, 0.4593], ["Ca", "4i", 0.2324, 0, 0.8272], ["Cd", "4i", 0.0885, 0, 0.1587], ["Cd", "4i", 0.4501, 0, 0.1869], ["As", "4i", 0.1337, 0, 0.9766], ["As", "4i", 0.3396, 0, 0.6792], ["As", "4i", 0.4144, 0, 0.384]], "relaxed_in": "r²SCAN", "starting_structure": "a calculated one, made by putting other elements into a structure from the Materials Project or the Crystallography Open Database and relaxing it with the learned potential PET-OMat"}, "values": {"mean_charges_e": {"Ca": 1.45, "Cd": 0.41, "As": -1.24}, "charges_of_unlike_sites_e": {"As1": -1.24, "As2": -1.32, "As3": -1.16}, "mean_basin_volumes_Å3": {"Ca": 14.5, "Cd": 21.4, "As": 32.6}}, "ground_state": {"method": "r²SCAN", "program": "our DFT code", "energy_above_hull_meV_per_atom": 23, "magnetic_order": "none"}, "notes_on_the_results": {"notes": ["The remaining notes are on the crystal's structure and ground state.", "At its size, the gap in r²SCAN is typically 20 to 40% too narrow, by our tests, and can be under half the real one."]}, "run_times": {"this_property": ["Our DFT code, r²SCAN single point with Bader charges (14 atoms, 120 k-points): 16 s on 16 vCPUs (Intel Xeon)."]}}